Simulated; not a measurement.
{"formula": "MgAuF6", "space_group": "R-3", "property": "refractive index and optical absorption", "method": {"name": "r²SCAN by independent particles, moved to HSE06's gap, without excitons, local fields, phonons or spin–orbit coupling", "program": "dft", "known_error": "We have no test on magnets, and in our tests on 54 other crystals with direct gaps over 1.2 eV, it missed the refractive index measured below the gap by 3% on average."}, "notes": ["The onsets share the error of HSE06's gap. We have no test on such magnets, and in our tests on 44 magnetic insulators of 3d metals HSE06 missed the measured gap by 0.7 eV on average.", "Coordinates of k are in the reciprocal axes of the conventional cell.", "The remaining notes are on the crystal's structure and ground state.", "r²SCAN can choose the wrong magnetic order, or give one to a crystal that really has none."], "caution": "Some of these results are doubtful; see the notes after them.", "structure": {"cell": {"a": 5.019, "c": 13.962}, "sites": [["Mg", "3a", 0, 0, 0], ["Au", "3b", 0, 0, 0.5], ["F", "18f", 0.0001, 0.3526, 0.7492]], "relaxed_in": "r²SCAN", "starting_structure": "a calculated one from the Alexandria database"}, "values": {"refractive_index_at_long_wavelengths": 1.75, "electronic_permittivity": 3.05, "refractive_index_at_589_nm": 1.81, "refractive_index_at_589_nm_by_polarisation": {"across c": 1.79, "along c": 1.84}, "birefringence_at_long_wavelengths": 0.056, "birefringence_at_589_nm": 0.095, "abbe_number": null, "onset_of_direct_absorption_at_1_per_μm_eV": 2.62, "onset_above_band_gap_eV": 0.15, "onset_of_direct_absorption_at_10_per_μm_eV": 4.15, "direct_absorption_at_589_nm_per_μm": 0, "efficiency_of_an_ideal_solar_cell_0.5_μm_thick_by_direct_absorption_percent": 4.5}, "ground_state": {"method": "r²SCAN", "program": "dft", "energy_above_hull_meV_per_atom": 66, "magnetic_order": "ferromagnetic", "kind_of_order_is_decided_in_this_method": false}, "notes_on_the_results": {"notes": ["Every transition is moved up by 1.49 eV, which makes the least direct gap 2.58 eV, as in HSE06. The band gap in HSE06 is 2.47 eV, and without a phonon or the flip of a spin nothing is absorbed between the two.", "The transition across r²SCAN's least direct gap, at the zone-boundary point k = (0.5, 0, 0.5), is forbidden or nearly so: its Kane energy 2|p|²/m is under 0.01 eV. No transition at that point up to 3.0 eV higher has a mean Kane energy of 1 eV.", "Some polarisation reaches 1 per μm at 2.59 eV, but from 2.90 to 3.74 eV none does, and only at 3.94 eV do they all. By axis, it is first reached at 2.69 eV across c and 2.60 eV along c. In between, the strongest absorption falls back to 0.00 per μm, at 3.06 eV.", "Up to 10 eV, the mean ε₂, smoothed by 0.1 eV, has peaks of 0.23 at 2.7 eV, 3.6 at 4.9 eV, 3.2 at 5.5 eV and 7.1 at 7.6 eV.", "The mean index rises by 0.0793 from 656 to 486 nm, for an Abbe number of 10.2, which doesn't count, since the crystal absorbs at or near those wavelengths.", "Sunlight (AM1.5G) offers 6.6 mA/cm² above the band gap of 2.47 eV, of which a film 500 nm thick on a mirror, with no reflection at its front, absorbs 2.3 by direct transitions. With only the radiative loss of a perfect absorber with that gap, a film's efficiency would be 4.5%. That is as uncertain as the absorption near the edge.", "The shift exceeds the gap that it corrects, so the strength of the absorption near the edge is uncertain. Where that absorption is strong, the index is uncertain too, even at long wavelengths. In a magnet one shift for all transitions is crude, and those within an ion's own shell, which colour many such crystals, are missing. Its magnetic order, with its orbitals, has less symmetry than the given structure, and so adds to any difference between polarisations. Domains, or warmth, would average that part out. If p, d or f levels of Au form a band edge, spin–orbit coupling mixes them, which can brighten a weak or forbidden transition, though not one that parity forbids, and can shrink the spread between polarisations.", "The order of its spins splits polarisations that the given structure makes alike, so the spread of the onsets is unsure, and the birefringence may owe something to that order.", "A weaker band lies below the main absorption, and the onset at 1 per μm may be either's.", "The remaining notes are on the crystal's structure and ground state.", "The magnetic order is undecided, since the lowest states are too close to rank with confidence.", "A distortion to a lower symmetry strains the crystal by up to 2.7% and shifts atoms by up to 0.08 Å, which is averaged out in the structure that is given.", "Without a U, the gap in r²SCAN of a compound with moments on an open d shell can be several times too narrow."]}, "run_times": {"this_property": ["HSE06 single point with band energies (8 atoms, 80 k-points, bands at 6 k-points, spin-polarised): 20 s on 16 vCPUs (AMD EPYC).", "r²SCAN single point with independent-particle optics (8 atoms, 448 k-points, 60 bands, k·p interpolation between the k-points, spin-polarised): 25 s on 16 vCPUs (AMD EPYC).", "r²SCAN single point with independent-particle optics (8 atoms, 448 k-points, 1 k-point for the optics, 11 empty bands, spin-polarised): 31 s on 16 vCPUs (AMD EPYC).", "Together these used 20 vCPU-minutes."]}}